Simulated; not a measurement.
{"material": "TiRe on SiGe(110)", "family": "metallic compounds on silicon and germanium", "design": {"semiconductor": "SiGe", "face": "(110)", "contact": "TiRe"}, "name": "TiRe on SiGe(110)", "semiconductor": "SiGe", "semiconductor_face": "(110)", "contact": "TiRe", "contact_structure": "relaxed from COD 1523516", "contact_space_group": "Pm-3m", "spin": "none, so any magnetic order is left out", "terminating_element": null, "segregated_element": null, "method": "Periodic cells of alternating semiconductor and contact, each with two interfaces and its own orientation of the contact, which takes the strain. The learned potential PET-MAD chose each cell's endings and arrangement. Our DFT code then relaxed all but the semiconductor's middle in r²SCAN (PAW, 480 eV). A barrier joins r²SCAN's Fermi level to the bulk's HSE06 band edges through the electrostatic potential in that middle, with spin–orbit coupling in the valence edge. It and the interface energy are means of the cell's two interfaces. The interface energy is against the bulk semiconductor and the strained contact, whose strain energy is the learned potential's, at the chemical potentials given, which are in the middle of any range that is left free, and against the pure element for any added atoms. That with no reservoir has each cell at the potentials that favour it least, of those that the two crystals allow. A relaxation has settled once its forces are under 0.12 eV/Å and the next step promises under 0.03 eV, or once they are under 0.35 eV/Å and two steps have gained under 0.03 eV.", "check_against_measurements": {"summary": "This method failed its comparison with measurements on such contacts. Against published barriers of 12 compound contacts on Si and Ge, half of them sputtered nitrides and most with one reading, it was 0.30 eV off (root mean square). The difference between two contacts was 0.36 eV off, which is worse than the 0.26 eV of predicting none, and had the right sign in only 7 of 18 pairs that differ by 0.2 eV or more. Three of the nitrides, including the worst miss, had an amorphous layer at the interface, which the calculation lacks, but it fails without them too. SiGe and interface energies are unchecked. So these values are this method's, and aren't known to be a real contact's.", "properties": {}}, "notes": ["every interface is clean and at 0 K; the search lets the outer 3 to 4 Å of each crystal mix, which for a reactive metal can take up most or all of the contact, as that may be only 11 Å thick", "the search is short and can miss the lowest arrangement, and the barriers have no image lowering or band bending", "the k-mesh is shifted to leave out the zone's centre, so states at a band's very edge aren't sampled; a negative barrier means that the Fermi level lies in the band, and its size is rough", "VASP supplied the band edges' small steps from the k-mesh to the true extrema, and the spin–orbit shift", "SiGe is an ordered crystal, which stands for the alloy with equal parts"], "caution": "Some of these results are doubtful; see the notes after them.", "electron_barrier_eV": 0.58, "hole_barrier_eV": 0.45, "hse06_band_gap_eV": 1.03, "interface_energy_J_per_m2": 0.28, "interface_energy_with_no_reservoir_J_per_m2": 0.59, "values_are": "means over the cells", "cells_without_a_result": 0, "barrier_standard_error_eV": 0.07, "barrier_standard_error_is": "from the 0.14 eV by which such a contact's cells usually scatter", "chemical_potentials_against_the_elements_eV": {"Si": 0.01, "Ge": 0.01, "Ti": -0.44, "Re": -0.44}, "cells": [{"contact_face": "(210)", "contact_strains_percent": [3.1, -2.1], "area_angstrom2": 65.2, "formula": "Ge36Re23Si40Ti28", "electron_barrier_eV": 0.52, "hole_barrier_eV": 0.51, "interface_energy_J_per_m2": 0.24, "k_mesh": [4, 4, 1], "largest_force_eV_per_angstrom": 0.095, "relaxation_settled": true, "thickest_mixed_layer_angstrom": 1.1, "contact_atoms": 51, "contact_atoms_over_3.6_angstrom_from_the_semiconductors": 24, "structure_from_the_learned_potential": {"lattice_angstrom": [[3.921, 5.545, 0.0], [-7.841, 5.545, 0.0], [4.121, 0.357, 35.682]], "species": ["Ti", "Ti", "Ti", "Re", "Re", "Re", "Ti", "Ti", "Ti", "Re", "Re", "Re", "Ti", "Ti", "Ti", "Si", "Si", "Ge", "Si", "Ge", "Ti", "Si", "Ge", "Si", "Ge", "Si", "Ge", "Ge", "Si", "Si", "Ge", "Si", "Ge", "Si", "Si", "Si", "Ge", "Ge", "Ge", "Si", "Si", "Si", "Ge", "Ge", "Ge", "Si", "Si", "Si", "Ge", "Ge", "Ge", "Si", "Si", "Si", "Ge", "Ge", "Ge", "Si", "Si", "Si", "Ge", "Ge", "Ge", "Si", "Si", "Si", "Ge", "Ge", "Ge", "Si", "Si", "Si", "Ge", "Ge", "Ge", "Ge", "Si", "Ge", "Si", "Ge", "Si", "Si", "Ge", "Si", "Ge", "Ge", "Si", "Si", "Ge", "Si", "Si", "Ti", "Ti", "Ti", "Re", "Re", "Si", "Ti", "Ti", "Ti", "Re", "Re", "Re", "Ti", "Ti", "Ti", "Re", "Re", "Re", "Ti", "Ti", "Ti", "Re", "Re", "Re", "Ti", "Ti", "Ti", "Re", "Re", "Re", "Ti", "Ti", "Ti", "Re", "Re", "Re"], "cartesian_positions_angstrom": [[-3.695, 8.232, -15.22], [1.5, 4.558, -15.219], [-1.107, 6.375, -15.171], [-3.861, 10.792, -14.456], [-1.265, 8.914, -14.402], [1.355, 7.085, -14.38], [-0.046, 2.32, -14.03], [-5.265, 5.998, -13.993], [-2.72, 4.146, -13.93], [-5.471, 8.574, -13.198], [-0.255, 4.853, -13.027], [-2.841, 6.667, -13.025], [-0.366, 7.41, -12.283], [2.322, 5.55, -12.295], [-2.994, 9.319, -12.284], [-6.962, 6.384, -12.239], [-1.687, 2.638, -12.174], [-4.44, 4.592, -11.921], [-4.564, 7.372, -11.41], [0.789, 3.257, -11.2], [-2.008, 4.961, -11.11], [0.302, 5.495, -10.285], [-2.264, 7.482, -10.27], [-3.841, 10.893, -10.036], [-1.797, 1.514, -9.937], [-3.882, 5.502, -9.544], [-5.885, 6.772, -9.491], [0.029, 4.295, -7.992], [-2.011, 8.298, -7.926], [-1.865, 2.777, -7.871], [-3.932, 9.72, -7.868], [1.936, 2.839, -7.762], [-3.899, 4.02, -7.711], [-3.916, 5.539, -5.855], [-7.832, 5.534, -5.892], [-0.007, 5.557, -5.931], [-1.971, 6.94, -5.92], [-5.884, 6.929, -5.853], [1.99, 6.92, -5.898], [-1.96, 8.317, -3.921], [-5.881, 8.317, -3.921], [-1.96, 2.772, -3.921], [-3.921, 4.158, -3.921], [-3.921, 9.703, -3.921], [0.0, 4.158, -3.921], [-3.921, 5.545, -1.96], [0.0, 0.0, -1.96], [0.0, 5.545, -1.96], [-1.96, 6.931, -1.96], [-5.881, 6.931, -1.96], [1.96, 6.931, -1.96], [-1.96, 8.317, 0.0], [-5.881, 8.317, 0.0], [-1.96, 2.772, 0.0], [-3.921, 4.158, 0.0], [-3.921, 9.703, 0.0], [0.0, 4.158, 0.0], [-3.921, 5.545, 1.96], [-7.841, 5.545, 1.96], [0.0, 5.545, 1.96], [-1.96, 6.931, 1.96], [-5.881, 6.931, 1.96], [1.96, 6.931, 1.96], [-1.96, 8.317, 3.921], [1.96, 2.772, 3.921], [-1.96, 2.772, 3.921], [-3.921, 4.158, 3.921], [-3.921, 9.703, 3.921], [0.0, 4.158, 3.921], [-3.927, 5.552, 5.884], [-7.843, 5.553, 5.841], [-0.004, 5.528, 5.928], [-1.946, 6.924, 5.919], [-5.893, 6.936, 5.877], [1.951, 6.932, 5.88], [-3.903, 9.645, 7.725], [1.914, 2.844, 7.792], [-3.92, 4.132, 7.824], [-1.957, 2.758, 7.847], [-0.04, 4.206, 7.964], [-1.949, 8.27, 7.933], [-3.881, 11.027, 9.628], [-5.885, 6.992, 9.709], [-3.869, 5.6, 9.74], [1.95, 6.846, 9.758], [-1.888, 7.092, 10.078], [0.032, 5.433, 10.115], [-3.446, 9.593, 11.433], [-4.321, 4.314, 11.679], [-1.866, 2.643, 11.76], [-6.903, 6.536, 11.945], [0.618, 3.514, 12.068], [-1.841, 5.299, 12.045], [-4.43, 7.15, 12.077], [-1.976, 7.899, 12.607], [0.594, 6.014, 12.796], [2.864, 4.161, 13.192], [-6.092, 4.863, 13.614], [-0.928, 1.2, 13.679], [-3.498, 2.997, 13.658], [-3.609, 5.649, 14.099], [-1.021, 3.771, 14.143], [-6.216, 7.528, 14.161], [-1.169, 6.354, 14.883], [-3.736, 8.169, 14.943], [1.323, 4.549, 15.041], [1.312, 7.1, 15.644], [-1.299, 8.934, 15.583], [-3.932, 10.774, 15.585], [-2.738, 4.153, 16.299], [-5.341, 5.991, 16.297], [-0.119, 2.285, 16.343], [-0.287, 4.875, 17.015], [-2.873, 6.719, 16.967], [-5.497, 8.551, 16.992], [-0.389, 7.476, 17.684], [-3.006, 9.324, 17.676], [2.226, 5.615, 17.722], [-1.824, 2.659, 18.412], [-4.438, 4.52, 18.391], [-7.052, 6.359, 18.413], [-1.964, 5.239, 19.062], [-4.584, 7.089, 19.058], [0.646, 3.378, 19.104], [0.537, 5.992, 19.767], [-2.075, 7.857, 19.713], [-4.704, 9.699, 19.76]]}, "structure_relaxed_in_r2scan": {"lattice_angstrom": [[3.921, 5.545, 0.0], [-7.841, 5.545, 0.0], [4.124, 0.362, 35.649]], "species": ["Ti", "Ti", "Ti", "Re", "Re", "Re", "Ti", "Ti", "Ti", "Re", "Re", "Re", "Ti", "Ti", "Ti", "Si", "Si", "Ge", "Si", "Ge", "Ti", "Si", "Ge", "Si", "Ge", "Si", "Ge", "Ge", "Si", "Si", "Ge", "Si", "Ge", "Si", "Si", "Si", "Ge", "Ge", "Ge", "Si", "Si", "Si", "Ge", "Ge", "Ge", "Si", "Si", "Si", "Ge", "Ge", "Ge", "Si", "Si", "Si", "Ge", "Ge", "Ge", "Si", "Si", "Si", "Ge", "Ge", "Ge", "Si", "Si", "Si", "Ge", "Ge", "Ge", "Si", "Si", "Si", "Ge", "Ge", "Ge", "Ge", "Si", "Ge", "Si", "Ge", "Si", "Si", "Ge", "Si", "Ge", "Ge", "Si", "Si", "Ge", "Si", "Si", "Ti", "Ti", "Ti", "Re", "Re", "Si", "Ti", "Ti", "Ti", "Re", "Re", "Re", "Ti", "Ti", "Ti", "Re", "Re", "Re", "Ti", "Ti", "Ti", "Re", "Re", "Re", "Ti", "Ti", "Ti", "Re", "Re", "Re", "Ti", "Ti", "Ti", "Re", "Re", "Re"], "cartesian_positions_angstrom": [[-3.713, 8.22, -15.201], [1.48, 4.558, -15.21], [-1.118, 6.366, -15.158], [-3.876, 10.775, -14.42], [-1.284, 8.9, -14.379], [1.34, 7.078, -14.361], [-0.074, 2.314, -14.0], [-5.266, 5.986, -13.953], [-2.728, 4.127, -13.898], [-5.5, 8.595, -13.162], [-0.272, 4.851, -13.014], [-2.845, 6.653, -12.993], [-0.405, 7.379, -12.271], [2.32, 5.547, -12.3], [-3.007, 9.33, -12.291], [-6.978, 6.379, -12.224], [-1.714, 2.604, -12.119], [-4.472, 4.538, -11.888], [-4.558, 7.411, -11.389], [0.799, 3.349, -11.188], [-2.028, 4.971, -11.131], [0.26, 5.519, -10.163], [-2.241, 7.525, -10.222], [-3.852, 10.897, -10.029], [-1.81, 1.482, -9.9], [-3.866, 5.509, -9.538], [-5.875, 6.764, -9.488], [0.028, 4.274, -7.956], [-1.998, 8.315, -7.912], [-1.868, 2.768, -7.843], [-3.924, 9.728, -7.868], [1.958, 2.83, -7.761], [-3.88, 4.022, -7.718], [-3.912, 5.534, -5.862], [-7.826, 5.534, -5.885], [-0.0, 5.565, -5.908], [-1.969, 6.94, -5.918], [-5.88, 6.931, -5.855], [1.999, 6.916, -5.881], [-1.96, 8.317, -3.921], [-5.881, 8.317, -3.921], [-1.96, 2.772, -3.921], [-3.921, 4.158, -3.921], [-3.921, 9.703, -3.921], [0.0, 4.158, -3.921], [-3.921, 5.545, -1.96], [0.0, 0.0, -1.96], [0.0, 5.545, -1.96], [-1.96, 6.931, -1.96], [-5.881, 6.931, -1.96], [1.96, 6.931, -1.96], [-1.96, 8.317, 0.0], [-5.881, 8.317, 0.0], [-1.96, 2.772, 0.0], [-3.921, 4.158, 0.0], [-3.921, 9.703, 0.0], [0.0, 4.158, 0.0], [-3.921, 5.545, 1.96], [-7.841, 5.545, 1.96], [0.0, 5.545, 1.96], [-1.96, 6.931, 1.96], [-5.881, 6.931, 1.96], [1.96, 6.931, 1.96], [-1.96, 8.317, 3.921], [1.96, 2.772, 3.921], [-1.96, 2.772, 3.921], [-3.921, 4.158, 3.921], [-3.921, 9.703, 3.921], [0.0, 4.158, 3.921], [-3.933, 5.545, 5.874], [-7.845, 5.552, 5.834], [-0.008, 5.529, 5.926], [-1.957, 6.918, 5.904], [-5.895, 6.936, 5.879], [1.953, 6.93, 5.871], [-3.917, 9.65, 7.712], [1.907, 2.841, 7.792], [-3.937, 4.123, 7.803], [-1.956, 2.767, 7.825], [-0.039, 4.212, 7.966], [-1.969, 8.265, 7.906], [-3.913, 11.042, 9.612], [-5.908, 6.989, 9.713], [-3.915, 5.587, 9.696], [1.922, 6.864, 9.734], [-1.957, 7.047, 10.033], [0.008, 5.487, 10.094], [-3.435, 9.624, 11.425], [-4.275, 4.307, 11.664], [-1.849, 2.632, 11.739], [-6.907, 6.549, 11.938], [0.621, 3.545, 12.132], [-1.799, 5.305, 12.091], [-4.414, 7.185, 12.128], [-1.952, 7.912, 12.563], [0.605, 6.025, 12.799], [2.919, 4.159, 13.224], [-6.088, 4.856, 13.603], [-0.913, 1.199, 13.682], [-3.485, 2.984, 13.655], [-3.589, 5.645, 14.083], [-1.008, 3.788, 14.146], [-6.185, 7.544, 14.13], [-1.152, 6.364, 14.894], [-3.696, 8.152, 14.953], [1.331, 4.565, 15.054], [1.328, 7.112, 15.642], [-1.275, 8.951, 15.574], [-3.907, 10.782, 15.572], [-2.73, 4.145, 16.299], [-5.326, 5.989, 16.288], [-0.106, 2.282, 16.337], [-0.286, 4.884, 17.015], [-2.867, 6.71, 16.964], [-5.485, 8.559, 16.978], [-0.388, 7.476, 17.689], [-2.996, 9.32, 17.674], [2.229, 5.615, 17.719], [-1.815, 2.663, 18.418], [-4.429, 4.533, 18.386], [-7.052, 6.37, 18.405], [-1.959, 5.239, 19.064], [-4.58, 7.091, 19.047], [0.656, 3.382, 19.097], [0.529, 5.99, 19.769], [-2.079, 7.848, 19.719], [-4.716, 9.693, 19.75]]}}, {"contact_face": "(110)", "contact_strains_percent": [3.1, 3.1], "area_angstrom2": 43.5, "formula": "Ge26Re18Si25Ti21", "electron_barrier_eV": 0.55, "hole_barrier_eV": 0.48, "interface_energy_J_per_m2": 0.17, "rough_electron_barriers_at_the_semiconductors_upper_and_lower_faces_from_the_field_in_its_middle_eV": [0.6, 0.5], "k_mesh": [6, 4, 1], "largest_force_eV_per_angstrom": 0.042, "relaxation_settled": true, "thickest_mixed_layer_angstrom": 0.3, "contact_atoms": 39, "contact_atoms_over_3.6_angstrom_from_the_semiconductors": 20, "structure_from_the_learned_potential": {"lattice_angstrom": [[0.0, 5.545, 0.0], [-7.841, 0.0, 0.0], [3.5, -0.848, 38.659]], "species": ["Ti", "Ti", "Ti", "Re", "Re", "Re", "Si", "Ti", "Ti", "Ti", "Re", "Re", "Ge", "Si", "Ge", "Ge", "Si", "Ge", "Ge", "Si", "Ge", "Si", "Si", "Ge", "Si", "Si", "Ge", "Ge", "Si", "Si", "Ge", "Ge", "Si", "Si", "Ge", "Ge", "Si", "Si", "Ge", "Ge", "Si", "Si", "Ge", "Ge", "Si", "Si", "Ge", "Ge", "Si", "Si", "Ge", "Ge", "Si", "Ge", "Ge", "Si", "Ge", "Ge", "Si", "Si", "Ti", "Ti", "Ti", "Re", "Si", "Ge", "Re", "Re", "Re", "Ti", "Ti", "Ti", "Ti", "Ti", "Ti", "Re", "Re", "Re", "Ti", "Ti", "Ti", "Re", "Re", "Re", "Ti", "Ti", "Ti", "Re", "Re", "Re"], "cartesian_positions_angstrom": [[-1.743, 0.51, -16.111], [-4.45, 4.153, -16.042], [-7.034, 2.292, -16.011], [-1.846, 3.26, -15.959], [-7.012, 5.072, -15.939], [-4.401, 1.369, -15.882], [-3.006, 5.302, -14.069], [-0.554, 4.104, -13.994], [-3.118, 2.397, -13.872], [-5.743, 0.462, -13.842], [-0.52, 1.305, -13.776], [-5.769, 3.288, -13.721], [-4.026, 4.253, -12.067], [-6.812, 2.146, -11.924], [-7.384, 4.85, -11.862], [-1.471, 2.738, -11.785], [-3.947, 0.021, -9.986], [-1.931, 1.356, -9.794], [-5.92, 1.43, -9.754], [-7.787, 5.539, -9.629], [-3.903, 4.222, -7.932], [-2.003, 2.748, -7.845], [-5.834, 2.813, -7.831], [-0.012, 4.076, -7.779], [-3.916, -0.01, -5.904], [-0.001, 0.005, -5.88], [-5.862, 1.388, -5.89], [-1.973, 1.384, -5.873], [-1.96, 2.772, -3.921], [-5.881, 2.772, -3.921], [-3.921, 4.158, -3.921], [0.0, 4.158, -3.921], [0.0, 0.0, -1.96], [-3.921, 0.0, -1.96], [-1.96, 1.386, -1.96], [-5.881, 1.386, -1.96], [-5.881, 2.772, 0.0], [-1.96, 2.772, 0.0], [0.0, 4.158, 0.0], [-3.921, 4.158, 0.0], [-3.921, 0.0, 1.96], [0.0, 0.0, 1.96], [-5.881, 1.386, 1.96], [-1.96, 1.386, 1.96], [-1.96, 2.772, 3.921], [-5.881, 2.772, 3.921], [-3.921, 4.158, 3.921], [0.0, 4.158, 3.921], [-0.013, -0.002, 5.885], [-3.917, -0.003, 5.888], [-1.962, 1.39, 5.9], [-5.886, 1.376, 5.872], [-5.894, 2.783, 7.808], [-3.928, 4.137, 7.839], [0.002, 4.168, 7.852], [-1.958, 2.769, 7.886], [-5.882, 1.506, 9.804], [-1.955, 1.381, 9.854], [-4.005, 5.436, 9.874], [-7.817, 5.373, 9.945], [-4.893, 3.251, 11.918], [-2.213, 5.292, 11.938], [-7.431, 1.486, 11.999], [-7.47, 4.203, 12.03], [-2.042, 2.627, 12.117], [-4.915, 0.391, 12.243], [-3.514, 4.231, 14.0], [-0.949, 0.6, 14.052], [-6.104, 2.35, 14.054], [-3.49, 1.49, 14.178], [-0.866, 3.363, 14.237], [-6.212, 5.108, 14.252], [-2.226, 5.177, 16.267], [-7.448, 1.469, 16.285], [-4.825, 3.307, 16.269], [-2.225, 2.404, 16.252], [-7.451, 4.24, 16.288], [-4.821, 0.533, 16.243], [-0.922, 3.315, 18.41], [-6.135, 5.166, 18.401], [-3.524, 1.468, 18.397], [-0.914, 0.542, 18.405], [-6.14, 2.391, 18.398], [-3.524, 4.241, 18.386], [-7.458, 1.468, 20.523], [-4.822, 3.318, 20.514], [-2.219, 5.16, 20.538], [-7.453, 4.235, 20.534], [-4.819, 0.554, 20.526], [-2.224, 2.38, 20.557]]}, "structure_relaxed_in_r2scan": {"lattice_angstrom": [[0.0, 5.545, 0.0], [-7.841, 0.0, 0.0], [3.556, -0.89, 38.622]], "species": ["Ti", "Ti", "Ti", "Re", "Re", "Re", "Si", "Ti", "Ti", "Ti", "Re", "Re", "Ge", "Si", "Ge", "Ge", "Si", "Ge", "Ge", "Si", "Ge", "Si", "Si", "Ge", "Si", "Si", "Ge", "Ge", "Si", "Si", "Ge", "Ge", "Si", "Si", "Ge", "Ge", "Si", "Si", "Ge", "Ge", "Si", "Si", "Ge", "Ge", "Si", "Si", "Ge", "Ge", "Si", "Si", "Ge", "Ge", "Si", "Ge", "Ge", "Si", "Ge", "Ge", "Si", "Si", "Ti", "Ti", "Ti", "Re", "Si", "Ge", "Re", "Re", "Re", "Ti", "Ti", "Ti", "Ti", "Ti", "Ti", "Re", "Re", "Re", "Ti", "Ti", "Ti", "Re", "Re", "Re", "Ti", "Ti", "Ti", "Re", "Re", "Re"], "cartesian_positions_angstrom": [[-1.765, 0.504, -16.093], [-4.479, 4.13, -16.037], [-7.055, 2.288, -15.993], [-1.875, 3.257, -15.946], [-7.04, 5.062, -15.926], [-4.42, 1.358, -15.876], [-3.06, 5.273, -14.083], [-0.569, 4.096, -14.004], [-3.149, 2.374, -13.869], [-5.747, 0.451, -13.862], [-0.522, 1.324, -13.767], [-5.76, 3.26, -13.741], [-4.026, 4.234, -12.08], [-6.784, 2.139, -11.938], [-7.427, 4.88, -11.889], [-1.485, 2.708, -11.794], [-3.946, 0.013, -9.992], [-1.92, 1.353, -9.783], [-5.915, 1.45, -9.749], [-7.765, 5.545, -9.632], [-3.898, 4.232, -7.924], [-2.0, 2.747, -7.836], [-5.826, 2.821, -7.815], [-0.012, 4.078, -7.789], [-3.909, -0.005, -5.897], [0.0, 0.004, -5.885], [-5.858, 1.387, -5.887], [-1.97, 1.386, -5.868], [-1.96, 2.772, -3.921], [-5.881, 2.772, -3.921], [-3.921, 4.158, -3.921], [0.0, 4.158, -3.921], [0.0, 0.0, -1.96], [-3.921, 0.0, -1.96], [-1.96, 1.386, -1.96], [-5.881, 1.386, -1.96], [-5.881, 2.772, 0.0], [-1.96, 2.772, 0.0], [0.0, 4.158, 0.0], [-3.921, 4.158, 0.0], [-3.921, 0.0, 1.96], [0.0, 0.0, 1.96], [-5.881, 1.386, 1.96], [-1.96, 1.386, 1.96], [-1.96, 2.772, 3.921], [-5.881, 2.772, 3.921], [-3.921, 4.158, 3.921], [0.0, 4.158, 3.921], [-0.012, 0.022, 5.876], [-3.917, 0.009, 5.889], [-1.966, 1.405, 5.9], [-5.884, 1.396, 5.876], [-5.899, 2.825, 7.799], [-3.922, 4.177, 7.856], [-0.011, 4.203, 7.844], [-1.963, 2.799, 7.875], [-5.927, 1.521, 9.771], [-1.951, 1.426, 9.846], [-4.01, 5.54, 9.848], [-7.821, 5.398, 9.927], [-4.919, 3.172, 11.983], [-2.179, 5.284, 11.971], [-7.434, 1.451, 12.032], [-7.493, 4.15, 12.008], [-2.066, 2.611, 12.119], [-4.889, 0.334, 12.246], [-3.512, 4.181, 13.981], [-0.933, 0.542, 14.064], [-6.105, 2.294, 14.054], [-3.488, 1.435, 14.17], [-0.865, 3.323, 14.229], [-6.209, 5.042, 14.224], [-2.226, 5.125, 16.263], [-7.428, 1.412, 16.274], [-4.81, 3.257, 16.264], [-2.212, 2.354, 16.25], [-7.438, 4.181, 16.275], [-4.811, 0.485, 16.243], [-0.909, 3.267, 18.392], [-6.112, 5.115, 18.382], [-3.506, 1.414, 18.376], [-0.897, 0.493, 18.378], [-6.125, 2.345, 18.375], [-3.512, 4.192, 18.38], [-7.435, 1.419, 20.5], [-4.8, 3.264, 20.498], [-2.191, 5.108, 20.521], [-7.429, 4.191, 20.509], [-4.799, 0.505, 20.504], [-2.198, 2.33, 20.521]]}}, {"contact_face": "(111)", "contact_strains_percent": [3.1, 1.1], "area_angstrom2": 87.0, "formula": "Ge51Re35Si53Ti42", "electron_barrier_eV": 0.7, "hole_barrier_eV": 0.33, "interface_energy_J_per_m2": 0.32, "k_mesh": [4, 2, 1], "largest_force_eV_per_angstrom": 0.034, "relaxation_settled": true, "thickest_mixed_layer_angstrom": 1.3, "contact_atoms": 77, "contact_atoms_over_3.6_angstrom_from_the_semiconductors": 45, "structure_from_the_learned_potential": {"lattice_angstrom": [[-7.841, 0.0, 0.0], [-3.921, -11.089, 0.0], [1.007, 4.924, 38.572]], "species": ["Re", "Re", "Re", "Re", "Re", "Ti", "Ti", "Ti", "Ti", "Ti", "Re", "Re", "Re", "Re", "Re", "Ti", "Ti", "Ti", "Ti", "Ti", "Si", "Si", "Ge", "Ge", "Si", "Si", "Ge", "Si", "Ti", "Si", "Ge", "Si", "Ge", "Si", "Si", "Ge", "Ge", "Ge", "Ge", "Si", "Ge", "Si", "Si", "Si", "Ge", "Si", "Si", "Si", "Si", "Ge", "Ge", "Ge", "Ge", "Si", "Si", "Si", "Si", "Ge", "Ge", "Ge", "Ge", "Si", "Si", "Si", "Si", "Ge", "Ge", "Ge", "Ge", "Si", "Si", "Si", "Si", "Ge", "Ge", "Ge", "Ge", "Si", "Si", "Si", "Si", "Ge", "Ge", "Ge", "Ge", "Si", "Si", "Si", "Si", "Ge", "Ge", "Ge", "Ge", "Si", "Si", "Si", "Si", "Ge", "Ge", "Ge", "Ge", "Si", "Ge", "Ge", "Ge", "Ge", "Si", "Si", "Si", "Si", "Si", "Ge", "Ge", "Ge", "Ge", "Si", "Si", "Ti", "Ge", "Si", "Ge", "Si", "Ge", "Si", "Si", "Ge", "Ti", "Ti", "Ti", "Ti", "Ti", "Re", "Re", "Re", "Re", "Re", "Ti", "Ti", "Ti", "Ti", "Ti", "Re", "Re", "Re", "Re", "Re", "Ti", "Ti", "Ti", "Ti", "Ti", "Re", "Re", "Re", "Re", "Re", "Ti", "Ti", "Ti", "Ti", "Ti", "Re", "Re", "Re", "Re", "Re", "Ti", "Ti", "Ti", "Ti", "Ti", "Re", "Re", "Re", "Re", "Re", "Ti", "Ti", "Ti", "Ti", "Ti"], "cartesian_positions_angstrom": [[-2.761, -6.786, -15.73], [-2.732, -2.324, -15.643], [-6.711, -4.555, -15.663], [-6.699, -8.98, -15.666], [-6.683, -0.132, -15.591], [-4.078, -4.564, -15.049], [-4.071, -8.976, -15.005], [-4.069, -0.121, -14.942], [-8.017, -6.781, -14.978], [-7.977, -2.314, -14.753], [-9.296, -8.984, -13.932], [-9.358, -4.638, -13.89], [-5.373, -6.787, -13.908], [-5.303, -2.383, -13.849], [-1.471, -0.005, -13.81], [-2.766, -2.402, -13.15], [-6.723, -4.595, -13.172], [-2.84, -6.77, -13.156], [-6.825, -8.952, -13.097], [-6.66, -0.014, -13.023], [-4.202, -4.642, -12.564], [-4.4, -8.921, -12.48], [-3.977, -0.246, -12.353], [-8.151, -6.75, -12.314], [-8.741, -3.491, -11.82], [-0.836, -1.122, -11.736], [-6.505, -2.43, -11.636], [-10.052, -8.653, -11.631], [-5.645, -6.792, -11.337], [-3.82, -5.477, -10.085], [-5.971, -9.365, -9.948], [-7.813, -10.963, -9.948], [-5.838, -4.094, -9.819], [-7.658, -5.801, -9.827], [-4.178, -11.008, -9.789], [-1.73, -4.336, -9.763], [-9.885, -9.82, -9.613], [-3.92, -6.842, -7.935], [-3.864, -1.4, -7.998], [-1.922, -2.842, -7.879], [-7.883, -1.376, -7.861], [-5.85, -8.282, -7.818], [-5.883, -2.73, -7.847], [-9.847, -8.292, -7.778], [-7.827, -6.988, -7.755], [-7.85, -5.523, -5.868], [-3.93, -5.546, -5.906], [-3.897, -0.032, -5.952], [0.002, -0.016, -5.881], [-9.794, -9.726, -5.863], [-5.861, -9.713, -5.886], [-5.878, -4.138, -5.888], [-1.977, -4.158, -5.873], [-5.881, -2.772, -3.921], [-1.96, -2.772, -3.921], [-5.881, -8.317, -3.921], [-9.802, -8.317, -3.921], [-7.841, -6.931, -3.921], [-3.921, -6.931, -3.921], [-3.921, -1.386, -3.921], [-7.841, -1.386, -3.921], [-3.921, 0.0, -1.96], [0.0, 0.0, -1.96], [-3.921, -5.545, -1.96], [-7.841, -5.545, -1.96], [-5.881, -4.158, -1.96], [-1.96, -4.158, -1.96], [-5.881, -9.703, -1.96], [-9.802, -9.703, -1.96], [-5.881, -8.317, 0.0], [-9.802, -8.317, 0.0], [-1.96, -2.772, 0.0], [-5.881, -2.772, 0.0], [-3.921, -1.386, 0.0], [-7.841, -1.386, 0.0], [-3.921, -6.931, 0.0], [-7.841, -6.931, 0.0], [-3.921, -5.545, 1.96], [-7.841, -5.545, 1.96], [0.0, 0.0, 1.96], [-3.921, 0.0, 1.96], [-5.881, -9.703, 1.96], [-9.802, -9.703, 1.96], [-1.96, -4.158, 1.96], [-5.881, -4.158, 1.96], [-1.96, -2.772, 3.921], [-5.881, -2.772, 3.921], [-9.802, -8.317, 3.921], [-5.881, -8.317, 3.921], [-3.921, -6.931, 3.921], [-7.841, -6.931, 3.921], [-7.841, -1.386, 3.921], [-3.921, -1.386, 3.921], [0.009, -0.018, 5.883], [-3.92, -0.043, 5.912], [-7.85, -5.52, 5.883], [-3.936, -5.516, 5.865], [-1.963, -4.148, 5.878], [-5.9, -4.112, 5.957], [-9.791, -9.727, 5.871], [-5.877, -9.735, 5.859], [-5.9, -8.28, 7.749], [-3.896, -6.949, 7.774], [-7.878, -1.337, 7.896], [-7.847, -6.947, 7.805], [-3.908, -1.431, 7.906], [-9.79, -8.36, 7.831], [-1.918, -2.817, 7.881], [-5.931, -2.766, 8.019], [-3.854, -5.453, 9.654], [-4.117, -10.878, 9.743], [-6.069, -9.486, 9.8], [-1.694, -4.306, 9.784], [-9.865, -9.704, 9.876], [-5.917, -4.274, 9.981], [-3.945, -0.14, 9.949], [-7.736, -5.952, 10.008], [-8.062, -8.51, 11.381], [-3.968, -6.813, 11.55], [-3.3, -1.726, 11.741], [-1.022, -0.648, 11.779], [-1.186, -3.046, 11.796], [-9.383, -6.36, 12.446], [-5.658, -8.561, 12.5], [-5.826, -3.88, 12.448], [-9.529, -10.652, 12.603], [-3.16, -4.158, 13.056], [-6.865, -6.287, 13.127], [-10.864, -8.479, 13.24], [-6.985, -10.674, 13.228], [-7.022, -1.758, 13.208], [-8.271, -4.123, 13.848], [-4.468, -1.837, 13.893], [-8.267, -8.47, 13.98], [-4.372, -10.583, 13.963], [-4.403, -6.281, 14.005], [-1.797, -1.858, 14.816], [-9.602, -6.271, 15.032], [-5.699, -4.058, 14.995], [-5.668, -8.465, 15.067], [-9.616, -10.693, 15.139], [-3.074, -4.05, 15.636], [-6.991, -6.264, 15.72], [-6.991, -10.722, 15.73], [-7.032, -1.834, 15.703], [-10.903, -8.466, 15.797], [-8.289, -8.476, 16.732], [-4.375, -6.257, 16.74], [-8.312, -4.052, 16.642], [-4.38, -1.854, 16.661], [-4.395, -10.708, 16.701], [-9.598, -6.272, 17.571], [-5.695, -4.055, 17.537], [-1.776, -1.852, 17.443], [-9.608, -10.709, 17.602], [-5.676, -8.485, 17.594], [-6.987, -10.722, 18.424], [-10.914, -8.484, 18.488], [-6.994, -6.268, 18.446], [-3.068, -4.052, 18.403], [-7.01, -1.849, 18.41], [-8.293, -8.495, 19.351], [-4.372, -6.272, 19.35], [-8.31, -4.068, 19.283], [-4.389, -1.847, 19.283], [-4.38, -10.715, 19.32], [-1.764, -1.851, 20.148], [-9.619, -10.708, 20.214], [-5.676, -8.489, 20.226], [-9.61, -6.287, 20.225], [-5.689, -4.065, 20.186], [-6.993, -10.722, 21.038], [-10.907, -8.489, 21.191], [-6.986, -6.284, 21.093], [-3.077, -4.064, 21.05], [-7.003, -1.852, 21.052], [-8.298, -4.074, 21.898], [-4.384, -1.854, 21.899], [-4.373, -10.713, 21.939], [-8.301, -8.49, 21.973], [-4.366, -6.276, 21.984]]}, "structure_relaxed_in_r2scan": {"lattice_angstrom": [[-7.841, 0.0, 0.0], [-3.921, -11.089, 0.0], [0.995, 4.868, 38.534]], "species": ["Re", "Re", "Re", "Re", "Re", "Ti", "Ti", "Ti", "Ti", "Ti", "Re", "Re", "Re", "Re", "Re", "Ti", "Ti", "Ti", "Ti", "Ti", "Si", "Si", "Ge", "Ge", "Si", "Si", "Ge", "Si", "Ti", "Si", "Ge", "Si", "Ge", "Si", "Si", "Ge", "Ge", "Ge", "Ge", "Si", "Ge", "Si", "Si", "Si", "Ge", "Si", "Si", "Si", "Si", "Ge", "Ge", "Ge", "Ge", "Si", "Si", "Si", "Si", "Ge", "Ge", "Ge", "Ge", "Si", "Si", "Si", "Si", "Ge", "Ge", "Ge", "Ge", "Si", "Si", "Si", "Si", "Ge", "Ge", "Ge", "Ge", "Si", "Si", "Si", "Si", "Ge", "Ge", "Ge", "Ge", "Si", "Si", "Si", "Si", "Ge", "Ge", "Ge", "Ge", "Si", "Si", "Si", "Si", "Ge", "Ge", "Ge", "Ge", "Si", "Ge", "Ge", "Ge", "Ge", "Si", "Si", "Si", "Si", "Si", "Ge", "Ge", "Ge", "Ge", "Si", "Si", "Ti", "Ge", "Si", "Ge", "Si", "Ge", "Si", "Si", "Ge", "Ti", "Ti", "Ti", "Ti", "Ti", "Re", "Re", "Re", "Re", "Re", "Ti", "Ti", "Ti", "Ti", "Ti", "Re", "Re", "Re", "Re", "Re", "Ti", "Ti", "Ti", "Ti", "Ti", "Re", "Re", "Re", "Re", "Re", "Ti", "Ti", "Ti", "Ti", "Ti", "Re", "Re", "Re", "Re", "Re", "Ti", "Ti", "Ti", "Ti", "Ti", "Re", "Re", "Re", "Re", "Re", "Ti", "Ti", "Ti", "Ti", "Ti"], "cartesian_positions_angstrom": [[-2.737, -6.758, -15.734], [-2.713, -2.302, -15.677], [-6.663, -4.526, -15.683], [-6.686, -8.956, -15.656], [-6.653, -0.083, -15.641], [-4.055, -4.538, -15.03], [-4.052, -8.956, -15.033], [-4.051, -0.098, -14.953], [-7.994, -6.754, -14.962], [-7.947, -2.298, -14.815], [-9.284, -8.962, -13.876], [-9.322, -4.596, -13.848], [-5.37, -6.764, -13.891], [-5.258, -2.348, -13.821], [-1.43, 0.009, -13.812], [-2.688, -2.339, -13.188], [-6.676, -4.509, -13.174], [-2.838, -6.755, -13.192], [-6.766, -8.93, -13.076], [-6.66, -0.035, -13.097], [-4.158, -4.604, -12.553], [-4.293, -8.936, -12.528], [-3.99, -0.207, -12.371], [-8.116, -6.672, -12.31], [-8.708, -3.422, -11.784], [-0.806, -1.073, -11.7], [-6.474, -2.369, -11.585], [-10.041, -8.573, -11.561], [-5.491, -6.768, -11.27], [-3.753, -5.411, -10.027], [-6.04, -9.307, -9.964], [-7.856, -10.938, -9.938], [-5.813, -4.1, -9.835], [-7.636, -5.806, -9.826], [-4.26, -10.962, -9.735], [-1.67, -4.291, -9.735], [-9.944, -9.82, -9.593], [-3.907, -6.843, -7.92], [-3.89, -1.404, -8.01], [-1.933, -2.826, -7.847], [-7.904, -1.36, -7.851], [-5.846, -8.279, -7.809], [-5.909, -2.739, -7.843], [-9.849, -8.305, -7.76], [-7.832, -7.003, -7.76], [-7.863, -5.522, -5.875], [-3.938, -5.536, -5.896], [-3.897, -0.034, -5.951], [0.007, -0.014, -5.867], [-9.791, -9.729, -5.852], [-5.857, -9.716, -5.887], [-5.891, -4.137, -5.883], [-1.989, -4.157, -5.864], [-5.881, -2.772, -3.921], [-1.96, -2.772, -3.921], [-5.881, -8.317, -3.921], [-9.802, -8.317, -3.921], [-7.841, -6.931, -3.921], [-3.921, -6.931, -3.921], [-3.921, -1.386, -3.921], [-7.841, -1.386, -3.921], [-3.921, 0.0, -1.96], [0.0, 0.0, -1.96], [-3.921, -5.545, -1.96], [-7.841, -5.545, -1.96], [-5.881, -4.158, -1.96], [-1.96, -4.158, -1.96], [-5.881, -9.703, -1.96], [-9.802, -9.703, -1.96], [-5.881, -8.317, 0.0], [-9.802, -8.317, 0.0], [-1.96, -2.772, 0.0], [-5.881, -2.772, 0.0], [-3.921, -1.386, 0.0], [-7.841, -1.386, 0.0], [-3.921, -6.931, 0.0], [-7.841, -6.931, 0.0], [-3.921, -5.545, 1.96], [-7.841, -5.545, 1.96], [0.0, 0.0, 1.96], [-3.921, 0.0, 1.96], [-5.881, -9.703, 1.96], [-9.802, -9.703, 1.96], [-1.96, -4.158, 1.96], [-5.881, -4.158, 1.96], [-1.96, -2.772, 3.921], [-5.881, -2.772, 3.921], [-9.802, -8.317, 3.921], [-5.881, -8.317, 3.921], [-3.921, -6.931, 3.921], [-7.841, -6.931, 3.921], [-7.841, -1.386, 3.921], [-3.921, -1.386, 3.921], [0.023, -0.017, 5.876], [-3.912, -0.039, 5.909], [-7.863, -5.51, 5.88], [-3.936, -5.51, 5.855], [-1.974, -4.134, 5.874], [-5.902, -4.108, 5.963], [-9.785, -9.728, 5.867], [-5.865, -9.744, 5.851], [-5.91, -8.261, 7.714], [-3.9, -6.938, 7.76], [-7.866, -1.343, 7.876], [-7.868, -6.949, 7.789], [-3.891, -1.394, 7.928], [-9.813, -8.366, 7.828], [-1.909, -2.807, 7.874], [-5.904, -2.754, 8.035], [-3.799, -5.46, 9.641], [-4.16, -10.882, 9.71], [-6.094, -9.468, 9.765], [-1.615, -4.343, 9.728], [-9.903, -9.75, 9.865], [-5.87, -4.296, 9.998], [-3.969, -0.136, 10.024], [-7.667, -5.994, 10.002], [-8.078, -8.556, 11.34], [-3.889, -6.879, 11.5], [-3.277, -1.773, 11.714], [-1.017, -0.704, 11.737], [-1.193, -3.093, 11.742], [-9.413, -6.373, 12.495], [-5.586, -8.572, 12.468], [-5.765, -3.947, 12.484], [-9.495, -10.689, 12.57], [-3.122, -4.096, 13.159], [-6.888, -6.319, 13.139], [-10.846, -8.51, 13.259], [-6.963, -10.74, 13.231], [-7.076, -1.835, 13.238], [-8.292, -4.141, 13.854], [-4.481, -1.859, 13.866], [-8.26, -8.49, 13.958], [-4.366, -10.627, 13.926], [-4.401, -6.285, 13.949], [-1.797, -1.869, 14.878], [-9.613, -6.278, 15.068], [-5.704, -4.073, 15.022], [-5.665, -8.49, 15.04], [-9.605, -10.711, 15.092], [-3.087, -4.074, 15.7], [-6.984, -6.286, 15.726], [-6.999, -10.728, 15.752], [-7.028, -1.852, 15.734], [-10.909, -8.488, 15.8], [-8.286, -8.495, 16.71], [-4.382, -6.282, 16.712], [-8.309, -4.066, 16.655], [-4.383, -1.858, 16.661], [-4.388, -10.727, 16.68], [-9.6, -6.288, 17.586], [-5.692, -4.071, 17.548], [-1.772, -1.863, 17.493], [-9.606, -10.731, 17.586], [-5.676, -8.512, 17.579], [-6.99, -10.737, 18.406], [-10.908, -8.508, 18.456], [-6.986, -6.289, 18.421], [-3.067, -4.071, 18.39], [-7.0, -1.861, 18.404], [-8.293, -8.51, 19.32], [-4.369, -6.296, 19.315], [-8.296, -4.078, 19.28], [-4.372, -1.869, 19.278], [-4.374, -10.733, 19.298], [-1.752, -1.869, 20.14], [-9.596, -10.731, 20.189], [-5.666, -8.516, 20.192], [-9.597, -6.309, 20.199], [-5.681, -4.087, 20.177], [-6.98, -10.74, 21.01], [-10.893, -8.517, 21.106], [-6.975, -6.305, 21.048], [-3.065, -4.088, 21.0], [-6.986, -1.864, 21.027], [-8.282, -4.097, 21.884], [-4.379, -1.879, 21.883], [-4.358, -10.742, 21.917], [-8.285, -8.522, 21.936], [-4.36, -6.312, 21.937]]}}, {"contact_face": "(100)", "contact_strains_percent": [3.1, -2.8], "area_angstrom2": 87.0, "formula": "Ge50Re36Si50Ti46", "electron_barrier_eV": 0.55, "hole_barrier_eV": 0.49, "interface_energy_J_per_m2": 0.39, "rough_electron_barriers_at_the_semiconductors_upper_and_lower_faces_from_the_field_in_its_middle_eV": [0.69, 0.4], "depth_of_the_deepest_atom_whose_bonding_differs_from_the_bulks_angstrom": 3.9, "k_mesh": [4, 4, 1], "largest_force_eV_per_angstrom": 0.053, "relaxation_settled": true, "thickest_mixed_layer_angstrom": 2.6, "contact_atoms": 82, "contact_atoms_over_3.6_angstrom_from_the_semiconductors": 46, "structure_from_the_learned_potential": {"lattice_angstrom": [[7.841, 5.545, 0.0], [-7.841, 5.545, 0.0], [2.09, 3.144, 38.066]], "species": ["Ti", "Ti", "Ti", "Ti", "Ti", "Ti", "Ti", "Ti", "Ti", "Re", "Re", "Re", "Re", "Re", "Re", "Re", "Re", "Re", "Si", "Ti", "Ti", "Ti", "Ti", "Ti", "Ti", "Ti", "Ti", "Si", "Ge", "Ge", "Si", "Ge", "Si", "Ge", "Si", "Ti", "Ge", "Ge", "Si", "Ge", "Si", "Si", "Ge", "Ge", "Si", "Si", "Ge", "Si", "Si", "Si", "Si", "Ge", "Ge", "Ge", "Ge", "Si", "Si", "Si", "Si", "Ge", "Ge", "Ge", "Ge", "Si", "Si", "Si", "Si", "Ge", "Ge", "Ge", "Ge", "Si", "Si", "Si", "Si", "Ge", "Ge", "Ge", "Ge", "Si", "Si", "Si", "Si", "Ge", "Ge", "Ge", "Ge", "Si", "Si", "Si", "Si", "Ge", "Ge", "Ge", "Ge", "Si", "Si", "Si", "Si", "Ge", "Ge", "Ge", "Ge", "Si", "Ge", "Ge", "Si", "Ge", "Si", "Si", "Ge", "Ge", "Si", "Si", "Si", "Ge", "Ge", "Ge", "Si", "Ti", "Ge", "Si", "Ge", "Ge", "Ge", "Si", "Si", "Si", "Ti", "Ti", "Ti", "Ti", "Ti", "Ti", "Ti", "Ti", "Ti", "Re", "Re", "Re", "Re", "Re", "Re", "Re", "Re", "Re", "Ti", "Ti", "Ti", "Ti", "Ti", "Ti", "Ti", "Ti", "Ti", "Re", "Re", "Re", "Re", "Re", "Re", "Re", "Re", "Re", "Ti", "Ti", "Ti", "Ti", "Ti", "Ti", "Ti", "Ti", "Ti", "Re", "Re", "Re", "Re", "Re", "Re", "Re", "Re", "Re"], "cartesian_positions_angstrom": [[5.488, 4.419, -15.349], [-1.438, 5.598, -15.292], [-5.785, 5.033, -15.292], [0.279, 8.104, -15.296], [-3.209, 3.174, -15.274], [-4.062, 7.483, -15.293], [-0.598, 1.322, -15.28], [2.867, 6.263, -15.272], [1.148, 3.768, -15.267], [-0.132, 10.267, -13.802], [-1.886, 7.778, -13.792], [5.032, 6.55, -13.717], [3.333, 4.108, -13.69], [0.701, 5.965, -13.668], [1.606, 1.652, -13.684], [-3.604, 5.323, -13.666], [2.4, 8.427, -13.653], [-1.014, 3.417, -13.632], [5.564, 4.394, -12.563], [-5.787, 5.187, -12.23], [-1.418, 5.597, -12.187], [-3.227, 3.121, -12.197], [1.191, 3.747, -12.182], [2.779, 6.319, -12.176], [-3.87, 7.458, -12.147], [-0.019, 8.303, -12.114], [-0.644, 1.042, -12.087], [-1.0, 3.359, -11.055], [3.46, 4.044, -11.017], [2.371, 8.635, -10.968], [-3.64, 5.266, -10.59], [1.727, 1.644, -10.397], [0.424, 10.401, -10.26], [-1.774, 7.173, -10.133], [-0.022, 5.336, -9.93], [5.874, 4.274, -9.931], [5.773, 7.02, -9.807], [1.739, 6.88, -9.426], [3.794, 5.724, -9.401], [-3.86, 4.332, -8.073], [1.891, 2.611, -8.021], [-1.902, 8.212, -7.88], [0.036, 9.774, -7.856], [-0.006, 4.1, -7.849], [-2.006, 2.801, -7.828], [2.026, 8.458, -7.7], [3.862, 4.0, -7.727], [-3.931, 5.525, -5.955], [-0.018, 0.037, -5.882], [0.036, 5.521, -5.906], [3.921, 5.516, -5.858], [1.986, 6.931, -5.842], [-1.943, 6.883, -5.867], [5.852, 6.937, -5.882], [-5.884, 6.934, -5.925], [-1.96, 8.317, -3.921], [1.96, 2.772, -3.921], [1.96, 8.317, -3.921], [-1.96, 2.772, -3.921], [-3.921, 4.158, -3.921], [0.0, 9.703, -3.921], [0.0, 4.158, -3.921], [3.921, 4.158, -3.921], [0.0, 0.0, -1.96], [3.921, 5.545, -1.96], [-3.921, 5.545, -1.96], [0.0, 5.545, -1.96], [-1.96, 6.931, -1.96], [-5.881, 6.931, -1.96], [1.96, 6.931, -1.96], [5.881, 6.931, -1.96], [1.96, 2.772, 0.0], [-1.96, 2.772, 0.0], [-1.96, 8.317, 0.0], [1.96, 8.317, 0.0], [0.0, 9.703, 0.0], [3.921, 4.158, 0.0], [-3.921, 4.158, 0.0], [0.0, 4.158, 0.0], [3.921, 5.545, 1.96], [0.0, 5.545, 1.96], [-7.841, 5.545, 1.96], [-3.921, 5.545, 1.96], [-5.881, 6.931, 1.96], [5.881, 6.931, 1.96], [-1.96, 6.931, 1.96], [1.96, 6.931, 1.96], [-1.96, 2.772, 3.921], [1.96, 8.317, 3.921], [1.96, 2.772, 3.921], [-1.96, 8.317, 3.921], [3.921, 4.158, 3.921], [0.0, 4.158, 3.921], [0.0, 9.703, 3.921], [-3.921, 4.158, 3.921], [0.001, 5.522, 5.894], [-3.916, 5.535, 5.947], [3.92, 5.541, 5.869], [-0.024, 0.019, 5.874], [5.858, 6.954, 5.902], [1.959, 6.915, 5.841], [-5.883, 6.91, 5.877], [-1.95, 6.92, 5.903], [1.96, 8.381, 7.719], [3.914, 4.081, 7.77], [0.005, 4.08, 7.833], [-1.929, 8.331, 7.847], [0.0, 9.739, 7.84], [-2.015, 2.783, 7.895], [1.988, 2.699, 7.864], [-3.932, 4.201, 7.986], [2.033, 6.98, 9.586], [3.856, 5.477, 9.662], [-0.068, 5.445, 9.778], [-0.063, 0.102, 9.763], [5.762, 6.88, 9.795], [-5.914, 6.928, 9.889], [-1.7, 7.207, 9.967], [-4.442, 4.984, 10.32], [0.876, 6.724, 11.757], [3.458, 4.802, 11.941], [2.598, 8.854, 11.906], [-3.085, 6.16, 11.946], [-0.579, 4.361, 11.982], [0.143, 10.66, 12.072], [-1.32, 8.422, 12.104], [2.026, 2.463, 12.118], [5.285, 7.228, 12.178], [-0.252, 2.029, 13.39], [-5.437, 5.683, 13.418], [-2.866, 3.892, 13.409], [5.785, 5.043, 13.493], [-3.662, 8.206, 13.5], [3.183, 6.929, 13.565], [1.471, 4.523, 13.589], [0.675, 8.728, 13.641], [-1.081, 6.323, 13.654], [1.931, 2.299, 14.899], [-2.421, 1.707, 14.915], [-7.655, 5.405, 14.943], [-3.305, 6.007, 14.963], [-5.017, 3.564, 14.974], [-0.691, 4.143, 14.996], [3.675, 4.776, 15.027], [-1.557, 8.486, 15.044], [1.068, 6.616, 15.077], [-0.244, 1.997, 16.518], [-5.479, 5.709, 16.531], [-2.862, 3.851, 16.545], [5.859, 5.094, 16.569], [-3.738, 8.161, 16.578], [3.252, 6.938, 16.599], [1.499, 4.452, 16.604], [0.63, 8.796, 16.619], [-1.126, 6.314, 16.628], [-0.687, 4.149, 18.109], [1.065, 6.62, 18.145], [2.808, 9.094, 18.109], [1.93, 2.3, 18.09], [3.68, 4.773, 18.125], [5.426, 7.243, 18.088], [-3.307, 6.002, 18.106], [-1.554, 8.474, 18.13], [0.192, 10.947, 18.097], [1.5, 4.462, 19.683], [3.248, 6.928, 19.687], [-2.863, 3.851, 19.667], [-3.726, 8.162, 19.676], [5.858, 5.084, 19.67], [-0.248, 2.006, 19.646], [-1.119, 6.313, 19.693], [0.633, 8.78, 19.686], [-5.471, 5.703, 19.659], [-0.694, 4.166, 21.231], [1.067, 6.609, 21.262], [2.81, 9.082, 21.238], [1.938, 2.314, 21.22], [3.682, 4.774, 21.242], [5.409, 7.24, 21.238], [-3.296, 6.006, 21.248], [-1.54, 8.467, 21.245], [0.193, 10.932, 21.218]]}, "structure_relaxed_in_r2scan": {"lattice_angstrom": [[7.841, 5.545, 0.0], [-7.841, 5.545, 0.0], [2.095, 3.154, 38.006]], "species": ["Ti", "Ti", "Ti", "Ti", "Ti", "Ti", "Ti", "Ti", "Ti", "Re", "Re", "Re", "Re", "Re", "Re", "Re", "Re", "Re", "Si", "Ti", "Ti", "Ti", "Ti", "Ti", "Ti", "Ti", "Ti", "Si", "Ge", "Ge", "Si", "Ge", "Si", "Ge", "Si", "Ti", "Ge", "Ge", "Si", "Ge", "Si", "Si", "Ge", "Ge", "Si", "Si", "Ge", "Si", "Si", "Si", "Si", "Ge", "Ge", "Ge", "Ge", "Si", "Si", "Si", "Si", "Ge", "Ge", "Ge", "Ge", "Si", "Si", "Si", "Si", "Ge", "Ge", "Ge", "Ge", "Si", "Si", "Si", "Si", "Ge", "Ge", "Ge", "Ge", "Si", "Si", "Si", "Si", "Ge", "Ge", "Ge", "Ge", "Si", "Si", "Si", "Si", "Ge", "Ge", "Ge", "Ge", "Si", "Si", "Si", "Si", "Ge", "Ge", "Ge", "Ge", "Si", "Ge", "Ge", "Si", "Ge", "Si", "Si", "Ge", "Ge", "Si", "Si", "Si", "Ge", "Ge", "Ge", "Si", "Ti", "Ge", "Si", "Ge", "Ge", "Ge", "Si", "Si", "Si", "Ti", "Ti", "Ti", "Ti", "Ti", "Ti", "Ti", "Ti", "Ti", "Re", "Re", "Re", "Re", "Re", "Re", "Re", "Re", "Re", "Ti", "Ti", "Ti", "Ti", "Ti", "Ti", "Ti", "Ti", "Ti", "Re", "Re", "Re", "Re", "Re", "Re", "Re", "Re", "Re", "Ti", "Ti", "Ti", "Ti", "Ti", "Ti", "Ti", "Ti", "Ti", "Re", "Re", "Re", "Re", "Re", "Re", "Re", "Re", "Re"], "cartesian_positions_angstrom": [[5.505, 4.41, -15.272], [-1.432, 5.599, -15.238], [-5.784, 5.028, -15.23], [0.292, 8.092, -15.233], [-3.206, 3.174, -15.219], [-4.057, 7.475, -15.236], [-0.588, 1.313, -15.217], [2.876, 6.258, -15.23], [1.151, 3.768, -15.227], [-0.121, 10.272, -13.724], [-1.888, 7.781, -13.735], [5.042, 6.54, -13.652], [3.333, 4.094, -13.644], [0.712, 5.954, -13.645], [1.618, 1.651, -13.649], [-3.606, 5.327, -13.622], [2.406, 8.433, -13.609], [-1.019, 3.425, -13.582], [5.549, 4.383, -12.527], [-5.765, 5.21, -12.193], [-1.402, 5.611, -12.174], [-3.211, 3.098, -12.166], [1.169, 3.756, -12.183], [2.772, 6.306, -12.169], [-3.831, 7.446, -12.11], [-0.067, 8.32, -12.068], [-0.661, 1.072, -12.051], [-1.005, 3.379, -11.017], [3.395, 4.0, -10.946], [2.358, 8.648, -10.952], [-3.625, 5.225, -10.518], [1.753, 1.67, -10.386], [0.411, 10.366, -10.26], [-1.813, 7.148, -10.047], [-0.002, 5.395, -9.935], [5.86, 4.276, -9.951], [5.762, 7.015, -9.819], [1.745, 6.904, -9.411], [3.786, 5.747, -9.4], [-3.853, 4.336, -8.056], [1.882, 2.61, -8.022], [-1.912, 8.218, -7.83], [0.025, 9.767, -7.868], [-0.008, 4.114, -7.869], [-2.005, 2.795, -7.828], [2.023, 8.471, -7.682], [3.864, 4.003, -7.733], [-3.926, 5.534, -5.945], [-0.022, 0.029, -5.882], [0.037, 5.52, -5.907], [3.922, 5.522, -5.853], [1.984, 6.936, -5.842], [-1.944, 6.878, -5.844], [5.855, 6.94, -5.883], [-5.887, 6.932, -5.928], [-1.96, 8.317, -3.921], [1.96, 2.772, -3.921], [1.96, 8.317, -3.921], [-1.96, 2.772, -3.921], [-3.921, 4.158, -3.921], [0.0, 9.703, -3.921], [0.0, 4.158, -3.921], [3.921, 4.158, -3.921], [0.0, 0.0, -1.96], [3.921, 5.545, -1.96], [-3.921, 5.545, -1.96], [0.0, 5.545, -1.96], [-1.96, 6.931, -1.96], [-5.881, 6.931, -1.96], [1.96, 6.931, -1.96], [5.881, 6.931, -1.96], [1.96, 2.772, 0.0], [-1.96, 2.772, 0.0], [-1.96, 8.317, 0.0], [1.96, 8.317, 0.0], [0.0, 9.703, 0.0], [3.921, 4.158, 0.0], [-3.921, 4.158, 0.0], [0.0, 4.158, 0.0], [3.921, 5.545, 1.96], [0.0, 5.545, 1.96], [-7.841, 5.545, 1.96], [-3.921, 5.545, 1.96], [-5.881, 6.931, 1.96], [5.881, 6.931, 1.96], [-1.96, 6.931, 1.96], [1.96, 6.931, 1.96], [-1.96, 2.772, 3.921], [1.96, 8.317, 3.921], [1.96, 2.772, 3.921], [-1.96, 8.317, 3.921], [3.921, 4.158, 3.921], [0.0, 4.158, 3.921], [0.0, 9.703, 3.921], [-3.921, 4.158, 3.921], [-0.003, 5.529, 5.878], [-3.928, 5.542, 5.938], [3.923, 5.54, 5.865], [-0.031, 0.011, 5.871], [5.856, 6.953, 5.893], [1.958, 6.913, 5.842], [-5.9, 6.904, 5.853], [-1.958, 6.912, 5.888], [1.946, 8.367, 7.729], [3.908, 4.066, 7.748], [-0.004, 4.096, 7.811], [-1.94, 8.304, 7.839], [-0.012, 9.729, 7.838], [-2.015, 2.781, 7.878], [1.976, 2.704, 7.818], [-3.934, 4.202, 7.985], [2.02, 6.945, 9.58], [3.855, 5.443, 9.644], [-0.118, 5.427, 9.778], [-0.064, 0.111, 9.734], [5.746, 6.866, 9.751], [-5.929, 6.971, 9.849], [-1.67, 7.269, 10.019], [-4.499, 5.004, 10.303], [0.861, 6.745, 11.742], [3.544, 4.82, 11.948], [2.58, 8.891, 11.885], [-3.106, 6.184, 11.908], [-0.539, 4.315, 11.969], [0.125, 10.69, 12.056], [-1.347, 8.459, 12.146], [2.008, 2.466, 12.071], [5.339, 7.218, 12.114], [-0.224, 2.023, 13.453], [-5.437, 5.729, 13.471], [-2.831, 3.887, 13.444], [5.79, 5.067, 13.548], [-3.668, 8.201, 13.542], [3.207, 6.945, 13.571], [1.502, 4.529, 13.612], [0.678, 8.747, 13.691], [-1.078, 6.319, 13.688], [1.956, 2.308, 14.939], [-2.404, 1.721, 14.94], [-7.643, 5.41, 14.979], [-3.293, 6.008, 14.995], [-4.995, 3.574, 14.972], [-0.672, 4.154, 15.01], [3.685, 4.787, 15.042], [-1.548, 8.479, 15.053], [1.086, 6.63, 15.077], [-0.227, 2.005, 16.528], [-5.46, 5.712, 16.537], [-2.846, 3.856, 16.543], [5.867, 5.102, 16.578], [-3.722, 8.169, 16.594], [3.264, 6.944, 16.593], [1.515, 4.466, 16.608], [0.647, 8.798, 16.625], [-1.102, 6.317, 16.63], [-0.667, 4.159, 18.126], [1.077, 6.628, 18.161], [2.824, 9.099, 18.114], [1.945, 2.314, 18.107], [3.691, 4.782, 18.138], [5.436, 7.252, 18.101], [-3.287, 6.01, 18.118], [-1.541, 8.481, 18.145], [0.204, 10.951, 18.112], [1.511, 4.472, 19.696], [3.257, 6.934, 19.687], [-2.85, 3.857, 19.664], [-3.712, 8.171, 19.686], [5.869, 5.095, 19.68], [-0.238, 2.014, 19.66], [-1.106, 6.32, 19.7], [0.643, 8.785, 19.692], [-5.459, 5.711, 19.662], [-0.676, 4.173, 21.236], [1.073, 6.62, 21.26], [2.815, 9.091, 21.224], [1.948, 2.321, 21.215], [3.694, 4.78, 21.241], [5.426, 7.25, 21.23], [-3.282, 6.014, 21.242], [-1.529, 8.478, 21.245], [0.21, 10.94, 21.211]]}}], "notes_on_the_results": {"notes": ["in 1 of its 4 cells the two crystals have mixed, so the interface isn't abrupt: the barrier there is that of the mixed layer found, and not of the contact's own crystal and face, and the interface energy includes the heat of that reaction, as far as this thin cell and short search let it go", "the search could add or remove atoms at the chemical potentials given, as if from a reservoir, and the interface energy includes what that gained; had the two crystals been their only source, with pure elements left over, the same cells would give 0.59 J/m², or less if those elements reacted in turn"]}, "run_times": ["structure search with the learned potential PET-MAD, 6 runs (90 to 182 atoms): 358 to 895 s each on 16 vCPUs (AMD EPYC, Intel Xeon).", "r²SCAN relaxation in our DFT code, 4 runs (90 to 182 atoms): 155 to 492 s each on 16 vCPUs (AMD EPYC, Intel Xeon).", "r²SCAN single point in our DFT code (127 atoms): 487 s on 16 vCPUs (AMD EPYC).", "r²SCAN single point in our DFT code, 2 runs (90 to 181 atoms): 101 to 281 s each on 16 vCPUs (AMD EPYC).", "r²SCAN single point in our DFT code (182 atoms): 199 s on 60 vCPUs (AMD EPYC)."]}